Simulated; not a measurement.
{"series": "Si in the voids of amorphous diborides", "what_changes": "the metal", "about": "These values are gathered from the members' own records, and the series may have further members that aren't given here. A pair of members is compared in the methods that have both. The methods disagree on it if two put it in opposite orders, each by more than any stated margin, and it's otherwise too close to tell if one is within that margin. Signs are counted likewise. A percentage is null where the mean size is within the margin. Agreement between methods doesn't show that they're right.", "quantities": [{"quantity": "the mean solution energy of an extra atom that was put into a void, against its element, in eV", "methods_and_checks": ["Plane-wave PAW DFT, on paths that a learned potential proposed, in cells of 100 to 120 atoms that learned potentials quenched. The other methods are single points on them, and PBEsol's and RPBE's are scaled to their own volumes. This missed its check. It rests on three loose measurements of Cu's activation energy, with a mark of 25% on average. The last probably includes the energy of solution, and our mean top over the element is 58% under it. We found no value that we could use for amorphous Ta–N, Ta–Si–N, Ti–Si–N, W–N or a carbide. In 32 scored cases in metallic glasses the same barrier was on average 53% off, and too low in all. So these single hops' barriers and rates shouldn't be taken for those of long-range diffusion. No solution energy was checked. Sites differ, so in nitrides and carbides a case's mean solution energy has a standard error of about 0.24 eV (34% of its typical size), and its mean barrier one of 0.23 eV (18%). In other hosts those are 0.16 eV (26%) and 0.18 eV (16%)."], "members": [{"member": "amorphous ZrB₂", "note": "Its record has doubts on 2 of 6 places.", "r²SCAN": 0.37, "PBEsol": -0.01, "RPBE": 0.31}, {"member": "amorphous TaB₂", "note": "In 3 of 6 places it took a host atom's site. Its record has doubts on 1 of 6 places.", "PBEsol": 0.33, "RPBE": 0.71}]}, {"quantity": "the mean barrier of the lowest single hop that was found from where it came to rest, in eV", "methods_and_checks": ["Plane-wave PAW DFT, on paths that a learned potential proposed, in cells of 100 to 120 atoms that learned potentials quenched. The other methods are single points on them, and PBEsol's and RPBE's are scaled to their own volumes. This missed its check. It rests on three loose measurements of Cu's activation energy, with a mark of 25% on average. The last probably includes the energy of solution, and our mean top over the element is 58% under it. We found no value that we could use for amorphous Ta–N, Ta–Si–N, Ti–Si–N, W–N or a carbide. In 32 scored cases in metallic glasses the same barrier was on average 53% off, and too low in all. So these single hops' barriers and rates shouldn't be taken for those of long-range diffusion. No solution energy was checked. Sites differ, so in nitrides and carbides a case's mean solution energy has a standard error of about 0.24 eV (34% of its typical size), and its mean barrier one of 0.23 eV (18%). In other hosts those are 0.16 eV (26%) and 0.18 eV (16%)."], "members": [{"member": "amorphous ZrB₂", "note": "Its record has doubts on 2 of 6 places.", "r²SCAN": 1.4, "PBEsol": 1.51, "RPBE": 1.36}, {"member": "amorphous TaB₂", "note": "In 3 of 6 places it took a host atom's site. Its record has doubts on 1 of 6 places.", "r²SCAN": 1.6, "PBEsol": 1.65, "RPBE": 1.51}], "agreement": {"margin": 0.05, "all methods": {"on_each_member's_sign": {"agree": 2, "disagree": 0}, "on_each_pair's_order": {"agree": 1, "disagree": 0}}, "PBEsol against r²SCAN": {"on_each_member's_sign": {"agree": 2, "disagree": 0}, "on_each_pair's_order": {"agree": 1, "disagree": 0}, "mean_difference": 0.08, "mean_absolute_difference_as_percent_of_the_mean_size": 5.3, "mean_absolute_difference_in_changes_between_members_as_percent_of_their_mean_size": 30.0}, "RPBE against r²SCAN": {"on_each_member's_sign": {"agree": 2, "disagree": 0}, "on_each_pair's_order": {"agree": 1, "disagree": 0}, "mean_difference": -0.065, "mean_absolute_difference_as_percent_of_the_mean_size": 4.3, "mean_absolute_difference_in_changes_between_members_as_percent_of_their_mean_size": 25.0}}}, {"quantity": "the mean energy at that hop's top, against the guest's element, in eV", "methods_and_checks": ["Plane-wave PAW DFT, on paths that a learned potential proposed, in cells of 100 to 120 atoms that learned potentials quenched. The other methods are single points on them, and PBEsol's and RPBE's are scaled to their own volumes. This missed its check. It rests on three loose measurements of Cu's activation energy, with a mark of 25% on average. The last probably includes the energy of solution, and our mean top over the element is 58% under it. We found no value that we could use for amorphous Ta–N, Ta–Si–N, Ti–Si–N, W–N or a carbide. In 32 scored cases in metallic glasses the same barrier was on average 53% off, and too low in all. So these single hops' barriers and rates shouldn't be taken for those of long-range diffusion. No solution energy was checked. Sites differ, so in nitrides and carbides a case's mean solution energy has a standard error of about 0.24 eV (34% of its typical size), and its mean barrier one of 0.23 eV (18%). In other hosts those are 0.16 eV (26%) and 0.18 eV (16%)."], "members": [{"member": "amorphous ZrB₂", "note": "Its record has doubts on 2 of 6 places.", "r²SCAN": 1.77, "PBEsol": 1.5, "RPBE": 1.66}, {"member": "amorphous TaB₂", "note": "In 3 of 6 places it took a host atom's site. Its record has doubts on 1 of 6 places.", "r²SCAN": 2.42, "PBEsol": 1.98, "RPBE": 2.22}], "agreement": {"margin": 0.05, "all methods": {"on_each_member's_sign": {"agree": 2, "disagree": 0}, "on_each_pair's_order": {"agree": 1, "disagree": 0}}, "PBEsol against r²SCAN": {"on_each_member's_sign": {"agree": 2, "disagree": 0}, "on_each_pair's_order": {"agree": 1, "disagree": 0}, "mean_difference": -0.355, "mean_absolute_difference_as_percent_of_the_mean_size": 16.9, "mean_absolute_difference_in_changes_between_members_as_percent_of_their_mean_size": 26.2}, "RPBE against r²SCAN": {"on_each_member's_sign": {"agree": 2, "disagree": 0}, "on_each_pair's_order": {"agree": 1, "disagree": 0}, "mean_difference": -0.155, "mean_absolute_difference_as_percent_of_the_mean_size": 7.4, "mean_absolute_difference_in_changes_between_members_as_percent_of_their_mean_size": 13.8}}}]}